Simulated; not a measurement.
{"formula": "SrCuSF", "space_group": "P4/nmm", "property": "point defect", "of": {"defect": "interstitial F"}, "method": {"name": "HSE06 supercell at one k-point, with the atoms held where r²SCAN left them after a search in PBEsol, and corrected for its size", "program": "VASP 6.6.1, with our DFT code for the band gap and the permittivities, and pydefect 0.10.1 for the correction", "known_error": "This sort of defect wasn't checked systematically, but donors' levels deeper than 0.1 eV were 0.3 eV from measured ones on average, and anion vacancies' 0.5 eV; it binds localised holes less deeply than our study in r²SCAN, by up to 2 eV in the widest gaps."}, "notes": ["Charges from +1 to −1 were calculated, in a supercell of 64 atoms whose images lie 11.1 Å apart. There, at one mean-value k-point, away from Γ, VASP relaxed eight defect structures with PBEsol, and then, with r²SCAN, the best at each charge that the defect held. A relaxation stops, often at its first step in the second functional, once it is predicted to gain under 4 meV more in the first or 8 meV in the second, and that gain is counted. One that runs out of steps may have up to 50 meV left. The size correction (after Kumagai and Oba) uses a static permittivity of 10.9 to 13.3 by axis.", "Each charge's spin was chosen at a k-point that splits degenerate levels, and in PBEsol unless another came close there, so a higher one may be the true one. Only its likeliest places were calculated, so a lower one may have been missed. Only the nearest neighbours are listed, so longer bonds may be left out.", "The remaining notes are on the crystal's structure and ground state.", "r²SCAN puts Cu's and Ag's filled d levels too high, so such a compound's gap is typically 0.6 to 1.1 eV too narrow, and can close."], "caution": "Some of these results are doubtful; see the notes after them.", "structure": {"origin_choice": 2, "cell": {"a": 3.935, "c": 8.664}, "sites": [["Sr", "2c", 0.25, 0.25, 0.3308], ["Cu", "2a", 0.75, 0.25, 0], ["S", "2c", 0.25, 0.25, 0.8396], ["F", "2b", 0.75, 0.25, 0.5]], "relaxed_in": "r²SCAN", "starting_structure": "a calculated one from the Materials Project"}, "values": {"host_band_gap_eV": 2.87, "stable_charges": [0, -1], "further_charges_may_be_stable": true, "transition_levels": [{"charges": "0/-1", "above_valence_band_eV": 0.41, "below_conduction_band_eV": 2.46}]}, "ground_state": {"method": "r²SCAN", "program": "our DFT code", "energy_above_hull_meV_per_atom": 0, "magnetic_order": "none"}, "notes_on_the_results": {"notes": ["VASP then ran HSE06 on two of the defect's structures and on the perfect cell, with the atoms held. Those are the states that were stable in r²SCAN or might become so, and the hybrid hasn't tested any other charge. The valence-band top is the perfect cell's highest level, moved by r²SCAN's step from its k-point to the true top, and the gap of 2.9 eV is HSE06's by our DFT code.", "As the Fermi level rises through the gap, the defect's charge goes from 0 to −1. (0/−1) lies 0.41 eV above the valence-band top and 2.46 eV below the conduction-band bottom. No positive state was found to be stable in the gap (but no starting structure put a second hole into the first one's distortion).", "Counting from the valence-band top, the study from r²SCAN's energies, in the same gap, has (0/−1) at 0.57 eV. That study's energy at a charge of 0 isn't plain r²SCAN's, whose self-interaction tends to spread a carrier. The trapped hole's energy is taken from its orbital, as calculated in the same structure without that carrier.", "At a charge of −1, it has 4 F at 2.46 Å, 5 Sr at 2.57 to 2.67 Å and 1 S at 2.66 Å, and one S atom has moved 0.9 Å away from it. At a charge of 0, with one unpaired electron and 34% of the atoms' spin on one S, it has 1 S at 2.49 Å, 4 F at 2.51 Å and 5 Sr at 2.68 Å, and one S atom has moved 0.8 Å away from it.", "With self-interaction taken out, the study in r²SCAN traps a hole 0.57 eV from the valence-band top, at a charge of 0. Methods can differ by half an eV or more on such a carrier, even on one structure.", "HSE06 often makes so wide a gap too narrow, by a few tenths of an eV or, in the widest, by over 2 eV, so levels may lie further from one edge or both than is given, and one just inside the true gap may be missed."]}, "run_times": {"this_property": ["Our DFT code, r²SCAN single point (8 atoms, 64 k-points): 7 s on 4 vCPUs (AMD EPYC).", "Our DFT code, HSE06 single point (8 atoms, 64 k-points): 14 s on 16 vCPUs (AMD EPYC).", "Our DFT code, r²SCAN single point with band energies (8 atoms, 128 k-points, bands at 4 k-points): 9 s on 4 vCPUs (AMD EPYC).", "Our DFT code, r²SCAN DFPT Γ-point phonons, permittivity and Born charges with their ground state (8 atoms, 100 k-points, further k-points of its own for the field's response): 30 s on 16 vCPUs (AMD EPYC).", "pydefect, finite-size charge corrections, 15 runs: 2 to 3 s each on 4 vCPUs, summing to 34 s.", "Its runs, timed or not, include those on the perfect crystal, and the semilocal search for the defect's structures."]}}